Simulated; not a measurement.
{"formula": "Ti3V3N", "space_group": "Fd-3m", "property": "electric field gradients and quadrupole couplings", "method": {"name": "r²SCAN", "program": "dft", "known_error": "In our tests on 74 crystals, 83 quadrupole couplings of various elements lay typically 10% from the measured ones, and within 25% four times in five, though small ones can be far off."}, "notes": ["The gradients are for atoms at rest. Vzz is the tensor's principal value of largest size. A coupling is the size of eQVzz/h, for the isotope's tabulated quadrupole moment Q (Stone, IAEA, INDC(NDS)-0833, 2021). A site's number counts its element's sites in the structure's order."], "caution": "Some of these results are doubtful; see the notes after them.", "values": {"sites": {"Ti": {"Vzz_1e21_V_per_m2": -3.35, "asymmetry": 0.41, "isotope": "49Ti", "quadrupole_coupling_size_MHz": 20.0, "highest_NQR_line_MHz": 4.22}, "V1": {"Vzz_1e21_V_per_m2": 4.69, "asymmetry": 0.0, "Vzz_axis": "along ⟨111⟩", "isotope": "51V", "quadrupole_coupling_size_MHz": 5.9, "highest_NQR_line_MHz": 1.26}, "V2": {"Vzz_1e21_V_per_m2": -0.83, "asymmetry": 0.0, "Vzz_axis": "along ⟨111⟩", "isotope": "51V", "quadrupole_coupling_size_MHz": 1.04, "highest_NQR_line_MHz": 0.223}, "N": {"Vzz_1e21_V_per_m2": 0.19, "asymmetry": 0.0, "isotope": "14N", "quadrupole_coupling_size_MHz": 0.093, "highest_NQR_line_MHz": 0.07}}}, "structure": {"origin_choice": 2, "cell": {"a": 11.429}, "sites": [["Ti", "48f", 0.4412, 0.125, 0.125], ["V", "16c", 0, 0, 0], ["V", "32e", 0.2072, 0.2072, 0.2072], ["N", "16d", 0.5, 0.5, 0.5]], "relaxed_in": "r²SCAN", "starting_structure": "a calculated one from the Alexandria database"}, "ground_state": {"method": "r²SCAN", "program": "dft", "energy_above_hull_meV_per_atom": 83, "magnetic_order": "none"}, "notes_on_the_results": {"notes": ["At V2, a coarser mesh of k-points changes the gradient by 8%.", "By Löwdin's projections, V1's d orbitals hold 4.13 electrons, and dxy + dx²−y² − (dxz + dyz)/2 − dz² is −0.21, with z along the axis of Vzz; V2's d orbitals hold 4.04 electrons, and dxy + dx²−y² − (dxz + dyz)/2 − dz² is +0.01, with z along the axis of Vzz. These counts move charge from anions to cations, so they compare only between sites with like neighbours, and to about 0.03 electron. A positive imbalance makes Vzz more positive, but uneven p orbitals, which aren't counted, often outweigh it.", "At Ti and N, a coarser mesh of k-points may change the gradient by up to a quarter, or by 0.04 × 10²¹ V/m² where it is small."]}, "run_times": {"this_property": ["r²SCAN single point with electric field gradients (28 atoms, 7×7×7 k-mesh): 15 s on 16 vCPUs (Intel Xeon).", "r²SCAN single point with electric field gradients (28 atoms, 5×5×5 k-mesh): 27 s on 4 vCPUs (Intel Xeon).", "r²SCAN single point (28 atoms, 6×6×6 k-mesh): 58 s on 4 vCPUs (Intel Xeon).", "Together these used 9.7 vCPU-minutes."]}}